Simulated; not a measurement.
{"step": "Mo(N(CH3)2)4* → Mo(N(CH3)2)3* + N(CH3)2*", "covered_by": "Al*, 25 in the cell, or 14.3 a nm²", "face": "Mo(110)", "about": "Part of a network of reactions for the thermal atomic layer deposition of Mo on itself. The slab was cut from the crystal at rev-vdW-DF2's lattice (a = 3.149 Å), and is 6.7 Å thick, with its lowest 50% of atoms held. In rev-vdW-DF2's tests of this slab with Cl, CO and an adatom, a finer k-mesh than the energies' moved an energy of adsorption by up to 0.03 eV (1.5%), a wider cell (where the site was the same) by 0.02 eV (0.8%), and more held layers by 0.02 eV (0.9%), where the percentages are of those energies' mean size. ", "method": "Plane-wave PAW DFT in our DFT code. rev-vdW-DF2 made the structures and vibrations, from starts that learned potentials proposed, and r²SCAN+rVV10, optB88-vdW and RPBE are single points on those structures. optB88-vdW is close kin to rev-vdW-DF2, so their agreement shows little. RPBE has no dispersion, so it binds large fragments too weakly, to the slab and to each other. A star marks what is adsorbed. Energies are electronic, with no zero-point energy unless they say so. PET-MAD ran with D3 dispersion. The slab is Mo100, with its lowest 50 atoms held, in a cell of 1.75 nm² by 30 Å, with a dipole correction. Its k-mesh is 2×2 shifted for structures and 3×3 for energies, which are extrapolated from a Gaussian smearing of 0.2 eV. Each energy had a search for lower electronic states. rev-vdW-DF2's also tested for a magnet, and the other methods have spin only where it found one. In a bond or a structure the slab's atoms are marked (s) and the layer's (l), and z is from the slab's highest atom under the layer alone. Atoms count as bonded within 1.22 times the sum of their covalent radii plus 0.1 Å, and hollows of different stacking aren't told apart. Wavenumbers are with the slab held still, so by the reduced mass the stretch of a bond to one of its atoms is too low, by up to about half where that atom is much the lighter. The layer is held still too, so the stretch of a heavy atom's bond to one of its light atoms can be several times too low. The layer serves as the surface. Its atoms stay near their places in the lowest arrangement found in which all touch the slab, and none of the slab's moves by over about 1.8 Å. Each energy is taken against that layer alone. Whatever the equation names is added to the whole layer. Whether such a layer would form, or last at a process's temperature, isn't tested here. Each reactant and product is at its lowest found, in a cell of its own with the whole layer. But Mo(N(CH3)2)4* was sought by landing the free molecule, so a lower form may lie behind a barrier. A path may pass through such a form, and the values still count from the given one.", "the_layer_alone_in_rev-vdW-DF2": {"copies_by_their_bonds": {"Al to 3 Mo": 25}, "contacts_of_bonding_length_between_copies": {"Al–Al": 75}}, "search": "The learned potential PET-MAD began 18 scans and 40 guesses with the bonds half made, and refined the lowest. DFT tried 3 of its lowest paths, and a lower one may exist. Moves between sites are taken to be faster than the step.", "known_errors": ["Against 15 barriers of small molecules on Ru, Rh, Ir and NiAl, derived from measurements (three are those of functionals that match molecular beams, one of them RPBE), the mean absolute error was 0.41 eV (46% of the mean size) in rev-vdW-DF2, 0.50 (55%) in r²SCAN+rVV10, 0.35 (39%) in optB88-vdW and 0.16 (18%) in RPBE. On average rev-vdW-DF2 put the 7 from the gas 0.56 eV (77%) too low, the 5 splittings on the surface 0.29 eV (31%) too low and the 3 recombinations 0.28 eV (22%) too high. In rev-vdW-DF2, 29 differences between them of over 0.2 eV (0.87 on average) were 58% off, and 86% had the right sign. So rev-vdW-DF2 missed our pass mark (0.2 eV and 25%, with differences under 50% off and 85% right in sign). RPBE met it. Trends between faces are barely tested. No measured case had a halogen, a precursor or a large ligand, or was on Mo or a silicide.", "In all 26 whole reactions that were checked against tabulated enthalpies (of metal halides, carbonyls and RuO₄), all four methods put the way from the gaseous precursor to the film too far uphill, by a mean 1.6 to 1.9 eV a molecule (47% to 57% of the mean size). Their spread doesn't show this error, and how it's shared among the steps is unknown.", "That check is of clean faces. Among spectators only two values were checked, water's binding among O on Ru and CO's barrier to burning among O on Rh (with 0.44 of a layer, against the measured 0.5), and the mean absolute error was 0.18 eV (20% of the mean size) in rev-vdW-DF2, 0.33 (37%) in r²SCAN+rVV10, 0.18 (21%) in optB88-vdW and 0.27 (30%) in RPBE. These are too few for a pass.", "A lower arrangement may exist. A fragment that is no step's reactant has seldom had such a start.", "Of 161 random states and tops on covered faces, a search twice as long from another seed found one lower by over 0.1 eV for 29 (18%), by 1.12 eV at most, and only a higher one for 25. It found one for 1 of the 2 that had none.", "In 14 random cases with no spin in the narrower cells, VASP's r²SCAN+rVV10 gave the saddles' heights over their two ends within 0.008 eV of this program's on average (1.0% of their mean size), and 0.04 eV at worst."], "outcome": "On the lowest proposed path DFT couldn't converge this step's saddle, so the barrier is only an estimate, which may be too high or too low. The top is no stationary point: DFT relaxed it with its reacting coordinates held where PET-MAD's path was highest, and with springs on any other bond within the adsorbate that was about to part. Its distances from the slab were held too, as a first relaxation slid away from that point or was otherwise unsound. ", "top_above_the_reactants_eV": {"clean": {"rev-vdW-DF2": 0.05, "r²SCAN+rVV10": 0.05, "optB88-vdW": 0.04, "RPBE": -0.04}}, "top_above_the_free_molecule_eV": {"clean": {"rev-vdW-DF2": -3.96, "r²SCAN+rVV10": -4.35, "optB88-vdW": -3.94, "RPBE": -0.52}}, "in_rev-vdW-DF2": {"apart": {"Mo(N(CH3)2)4*": "no bond to the slab"}, "at_the_top": {"bonds_to_the_slab_Å": "none, and the nearest contact is 2.75 Å", "own_bonds_Å": {"Mo1–N6": 1.94, "C2–N6": 1.46, "N6–C7": 1.45, "Mo1–N15": 1.92, "C11–N15": 1.46, "N15–C16": 1.46, "Mo1–N24": 1.94, "C20–N24": 1.46, "N24–C25": 1.45, "Mo1–N33": 1.95, "C29–N33": 1.46, "N33–C34": 1.46}, "bader_charge_e": 0.37, "bader_charges_e": {"Mo1": 1.92, "C2": 0.32, "N6": -1.09, "C7": 0.33, "C11": 0.3, "N15": -1.04, "C16": 0.32, "C20": 0.34, "N24": -1.07, "C25": 0.35, "C29": 0.31, "N33": -1.08, "C34": 0.3}, "work_function_eV": {"the_layer_alone": 4.58, "with_it": 2.92}, "moment_of_the_cell_μB": 0.72, "wavenumbers_cm-1": "83i 23i 25 32 37 46 54 61 79 87 102 116 124 133 137 141 152 171 182 189 204 205 210 214 226 228 244 253 279 298 311 315 331 338 343 539 548 560 577 904 922 923 938 1012 1019 1027 1034 1034 1038 1044 1056 1075 1081 1091 1105 1119 1129 1139 1156 1209 1223 1229 1235 1369 1374 1377 1388 1392 1397 1398 1399 1401 1408 1411 1413 1415 1415 1419 1419 1425 1428 1432 1436 1440 1442 1447 1458 2827 2836 2845 2854 2861 2873 2873 2878 2888 2890 2895 2904 2907 2912 2919 2938 2968 2992 3003 3004 3006 3012 3017 3028"}}, "notes": ["Mo(N(CH3)2)4* is bound differently on the clean face (Mo to 4 Mo; N to 1 Mo (×3)), so the two faces' values are of unlike states.", "Mo(N(CH3)2)4* is taken as it lands from the gas, with no full bond from its Mo to the slab. A form with one may be much lower, and may be the one in which it lands on another face.", "The two faces' tops are bound in unlike ways, so their difference includes a change of path.", "Where a top lies below the reactants or the products, the barrier is only the rise to the higher of those."], "doubts": ["Some of these results are doubtful; see the notes after them."], "notes_on_the_results": {"doubts": ["In rev-vdW-DF2 1 of 4 starts of Mo(N(CH3)2)4* on the clean face didn't stay as they were. The lowest of those became Mo(N(CH3)2)3* + N(CH3)2*, 0.15 eV above the given state, which may be short-lived."]}, "run_times": ["a search for a fragment's layers with the learned potential PET-MAD (129 atoms): 884 s on 16 vCPUs (AMD EPYC).", "anneals by molecular dynamics, and relaxations with a learned potential, and not DFT (125 atoms): 42 s on one shared H100.", "relaxations with a learned potential, and not DFT (125 atoms): 1 s on one shared H100.", "rev-vdW-DF2 relaxation of a slab in our DFT code (125 atoms): 83 s on 16 vCPUs (AMD EPYC).", "rev-vdW-DF2 single point on a slab in our DFT code, with a search for lower electronic states, 2 runs (125 atoms): 73 to 883 s each on 16 vCPUs (AMD EPYC, Intel Xeon).", "a search for a fragment's poses with the learned potential PET-MAD (162 atoms): 1,512 s on 16 vCPUs (AMD EPYC).", "a search for a step's saddles with the learned potential PET-MAD (162 atoms): 2,905 s on 16 vCPUs (Intel Xeon).", "a run of our DFT code that needed more memory, 2 runs (125 to 162 atoms): 418 to 9,159 s each on 16 vCPUs (Intel Xeon).", "rev-vdW-DF2 search for a saddle and its ends in our DFT code, with the learned potential PET-MAD choosing the steps (162 atoms): 10,867 s on 32 vCPUs (AMD EPYC).", "rev-vdW-DF2 single point on a slab in our DFT code, with a search for lower electronic states, 2 runs (125 to 162 atoms): 373 to 462 s each on 32 vCPUs (AMD EPYC).", "r²SCAN+rVV10 single point on a slab in our DFT code, with a search for lower electronic states (125 atoms): 410 s on 16 vCPUs (AMD EPYC).", "optB88-vdW single point on a slab in our DFT code, with a search for lower electronic states (125 atoms): 104 s on 16 vCPUs (AMD EPYC).", "RPBE single point on a slab in our DFT code, with a search for lower electronic states (125 atoms): 164 s on 16 vCPUs (Intel Xeon).", "rev-vdW-DF2 relaxation of a held top in our DFT code, with the learned potential PET-MAD choosing the steps (162 atoms): 835 s on 16 vCPUs (Intel Xeon).", "r²SCAN+rVV10 single point on a slab in our DFT code, with a search for lower electronic states (162 atoms): 894 s on 32 vCPUs (Intel Xeon).", "optB88-vdW single point on a slab in our DFT code, with a search for lower electronic states (162 atoms): 330 s on 32 vCPUs (AMD EPYC).", "RPBE single point on a slab in our DFT code, with a search for lower electronic states (162 atoms): 336 s on 32 vCPUs (AMD EPYC).", "rev-vdW-DF2 force constants of an adsorbate by finite differences in our DFT code, 7 runs (162 atoms): 4,124 to 5,932 s each on 16 vCPUs (Intel Xeon)."]}